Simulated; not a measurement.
{"formula": "Sc3AlO6", "space_group": "R-3", "property": "core-level binding energy in X-ray photoemission", "of": {"line": "Sc 2p3/2"}, "method": {"name": "HSE06 without the valence electrons' spin–orbit coupling, with a core electron taken out of one atom in a supercell of 40 atoms, and the valence electrons relaxed (ΔSCF)", "program": "dft", "known_error": "In our tests without moments, this calculation in HSE06 missed 25 measured lines of B to Ti by 0.45 eV on average, mostly on the low side."}, "notes": ["The hole leaves the supercell charged. The DFT code adds 0.68 eV for its periodic images, with the electrons' permittivity of 4.0 that it gives in r²SCAN.", "Counted from the valence band's top, an energy tells as much of that top as of the atom's charge, and a spectrum that is counted from the Fermi level would lie higher.", "The energies are the calculation's own, with no measured line to set their scale. In the supercell, the DFT code's search for a lower state of the electrons was off. Satellites, vibrations and surfaces are left out.", "The remaining notes are on the crystal's structure and ground state.", "The gap in r²SCAN is typically 20 to 30% too narrow, by our tests."], "structure": {"cell": {"a": 8.681, "c": 10.098}, "sites": [["Sc", "18f", 0.0423, 0.2679, 0.205], ["Al", "3a", 0, 0, 0], ["Al", "3b", 0, 0, 0.5], ["O", "18f", 0.0269, 0.1846, 0.8843], ["O", "18f", 0.0263, 0.202, 0.4011]], "relaxed_in": "r²SCAN", "starting_structure": "a calculated one from the Alexandria database"}, "values": {"binding_energy_from_the_valence_band_top_eV": 397.59, "counted_from": "the valence band's top"}, "ground_state": {"method": "r²SCAN", "program": "dft", "energy_above_hull_meV_per_atom": 0, "magnetic_order": "none"}, "notes_on_the_results": {"notes": ["The same calculation in plain r²SCAN gives 400.61 eV. Part of that difference is the core's own, and alike in all of the element's crystals."]}, "run_times": {"this_property": ["HSE06 single point (20 atoms, 16 k-points): 7 s on 16 vCPUs (AMD EPYC).", "r²SCAN DFPT permittivity and Born charges with their ground state (20 atoms, 54 k-points, 54-point k-mesh for the density and further k-points of its own for the field's response): 7 s on 16 vCPUs (AMD EPYC).", "pydefect, image-charge correction: 1 s on 4 vCPUs (Intel Xeon).", "HSE06 ΔSCF core-level binding energy from a ground state and a spin-polarised core-hole run (40 atoms, 2×2×2 k-mesh): 4.6 min on 16 vCPUs (AMD EPYC).", "r²SCAN single point (20 atoms, 16 k-points): 4 s on 4 vCPUs (AMD EPYC).", "r²SCAN ΔSCF core-level binding energy from a ground state and a spin-polarised core-hole run (40 atoms, 2×2×2 k-mesh): 17 s on 16 vCPUs (AMD EPYC).", "Together these used 83 vCPU-minutes."]}}